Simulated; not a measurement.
{"fragment": "CH3CCH", "formula": "C3H4", "face": "NiSi₂(111)", "about": "Part of a network of reactions for the thermal atomic layer deposition of NiSi2 on itself. The slab was cut from the crystal at rev-vdW-DF2's lattice (a = 5.437 Å), and is 10.9 Å thick, with its lowest 50% of atoms held and Si outermost. In rev-vdW-DF2 it had the lowest surface energy of 18 endings of 9 low-index faces that aren't polar, each in its smallest cell, at chemical potentials midway between those of the film's equilibria with its two neighbouring solids. In rev-vdW-DF2's tests of this slab with Cl, CO and an adatom, a finer k-mesh than the energies' moved an energy of adsorption by up to 0.02 eV (2.5%), a wider cell (where the site was the same) by 0.009 eV (1.1%), and more held layers by 0.01 eV (1.2%), where the percentages are of those energies' mean size.", "method": "Plane-wave PAW DFT. rev-vdW-DF2 made the structures and vibrations, from starts that learned potentials proposed, and r²SCAN+rVV10, optB88-vdW and RPBE are single points on those structures. optB88-vdW is close kin to rev-vdW-DF2, so their agreement shows little, and RPBE has no dispersion, so it binds large fragments too weakly. A star marks what is adsorbed. Each fragment is alone in its cell on a clean face, where a film that grows is crowded and rough. Energies are electronic, with no zero-point energy unless they say so. The slab is Ni36Si72, with its lowest 54 atoms held, in a cell of 1.15 nm² by 27.5 Å, with a dipole correction. Its k-mesh is 2×2 shifted for structures and 3×3 shifted for energies, which are extrapolated from a Gaussian smearing of 0.2 eV. Each energy had a search for lower electronic states. rev-vdW-DF2's also tested for a magnet, and the other methods have spin only where it found one. Free molecules and solids were relaxed in rev-vdW-DF2 too, in cells and meshes of their own, and each method has one cutoff for them and the slab. Atoms count as bonded within 1.22 times the sum of their covalent radii plus 0.1 Å, and hollows of different stacking aren't told apart. Wavenumbers are with the slab held still, so by the reduced mass the stretch of a bond to one of its atoms is too low, by up to about half where that atom is much the lighter.", "search": "The learned potential PET-MAD relaxed 112 starts, which were made by docking it at random sites. It then tried 64 changes to the lowest. Another learned potential relaxed 144 more starts. DFT relaxed 2 of the proposed structures.", "known_errors": ["Against 9 binding energies of H, O and small molecules on Ru, Rh and Ir, derived from measurements, the mean absolute error was 0.33 eV (29% of the mean size) in rev-vdW-DF2, 0.49 (43%) in r²SCAN+rVV10, 0.33 (29%) in optB88-vdW and 0.29 (25%) in RPBE. In rev-vdW-DF2, all of them were too strong. RPBE's error is mostly that of NH₃ and two alkanes, which it binds too weakly or not at all. In rev-vdW-DF2, 7 differences between them of over 0.2 eV (0.61 on average) were 25% off, and 100% had the right sign. So rev-vdW-DF2 missed our pass mark (0.2 eV and 25%, with differences under 50% off and 85% right in sign). Trends between faces are barely tested. No measured case had a halogen, a precursor or a large ligand, or was on Mo or a compound.", "A random 75 early fragments were searched again, about three times as hard and from another seed. In rev-vdW-DF2 that found a state over 0.1 eV lower (3% of a mean formation energy) in 6 of them, by at most 0.8 eV. The larger ones among them had had about 50 to 65 starts on PET-MAD, where later ones have 112."], "adsorption_energy_eV": {"reaction": "CH3CCH(g) → CH3CCH*", "rev-vdW-DF2": -1.8, "r²SCAN+rVV10": -2.0, "optB88-vdW": -1.76, "RPBE": -0.96, "range": "1.04 eV, 64% of their mean size (0.24 eV without RPBE)", "signs": "agree"}, "formation_energy_eV": {"reaction": "3 CH4(g) → CH3CCH* + 4 H2(g)", "rev-vdW-DF2": 3.04, "r²SCAN+rVV10": 3.3, "optB88-vdW": 3.01, "RPBE": 4.01, "range": "1.00 eV, 30% of their mean size (0.29 eV without RPBE)", "signs": "agree"}, "desorption": {"about": "Whole, by detailed balance with an ideal gas, assuming that every collision sticks with no barrier, on 15 sites a nm². It may react sooner. The adsorbate's atoms vibrate harmonically on a rigid slab, with imaginary modes and those under 50 cm⁻¹ raised to that, which understates the entropy of what is loosely bound.", "°C": [200, 300, 400], "rev-vdW-DF2_zero_point_change_on_adsorbing_eV": 0.08, "free_energy_of_adsorption_at_10_Pa_eV": {"rev-vdW-DF2": [-0.45, -0.18, 0.09], "r²SCAN+rVV10": [-0.66, -0.38, -0.11], "optB88-vdW": [-0.41, -0.14, 0.13], "RPBE": [0.39, 0.66, 0.93]}, "log10_rate_constant_per_s": {"rev-vdW-DF2": [-0.7, 2.5, 4.7], "r²SCAN+rVV10": [-2.9, 0.7, 3.2], "optB88-vdW": [-0.3, 2.8, 5.0], "RPBE": [8.3, 9.9, 11.0], "range": [11.2, 9.2, 7.8], "range_without_RPBE": [2.6, 2.1, 1.8]}}, "in_rev-vdW-DF2": {"bonded": "C to 1 Ni and 1 Si (×2)", "bonds_to_the_slab_Å": {"C1–Si(s)": [1.88], "C1–Ni(s)": [2.17], "C3–Si(s)": [1.9], "C3–Ni(s)": [2.24]}, "own_bonds_Å": {"C1–H2": 1.1, "C1–C3": 1.41, "C3–C4": 1.51, "C4–H5": 1.1, "C4–H6": 1.1, "C4–H7": 1.1}, "bader_charge_e": -1.38, "bader_charges_e": {"C1": -0.78, "H2": 0.04, "C3": -0.7, "C4": 0.01, "H5": 0.02, "H6": 0.03, "H7": 0.01}, "work_function_eV": {"clean": 4.74, "with_it": 4.36}, "d_band_centre_of_the_bonded_atoms_when_clean_eV": -2.67, "largest_move_of_a_slab_atom_Å": 0.18, "wavenumbers_cm-1": "109 110 219 266 315 410 426 679 834 939 991 1052 1215 1312 1349 1409 1422 2919 2930 2975 2995", "poses_and_their_eV_above_it_on_the_structures_mesh": [["C to 1 Ni and 1 Si (×2)", 0.0], ["C to 1 Si (×2)", 0.09]], "structure_Å": "C1 0.00 0.00 1.30; H2 -0.49 0.68 2.02; C3 1.40 0.01 1.37; C4 2.07 0.81 2.46; H5 2.93 1.39 2.08; H6 2.47 0.12 3.22; H7 1.36 1.50 2.95; Ni(s) 0.69 0.63 -0.66; Si(s) -1.19 -0.69 0.02; Si(s) 2.56 -0.69 0.03"}, "run_times": ["a search for a fragment's poses with the learned potential PET-MAD (115 atoms): 659 s on 16 vCPUs (AMD EPYC).", "relaxations with a learned potential, and not DFT (115 atoms): 27 s on one shared H100.", "rev-vdW-DF2 relaxation of a slab, 3 runs (108 to 115 atoms): 33 to 110 s each on 16 vCPUs (AMD EPYC).", "rev-vdW-DF2 single point on a slab, with a search for lower electronic states, 4 runs (108 to 115 atoms): 26 to 465 s each on 16 vCPUs (AMD EPYC).", "r²SCAN+rVV10 single point on a slab, with a search for lower electronic states, 2 runs (108 to 115 atoms): 128 to 263 s each on 16 vCPUs (AMD EPYC).", "optB88-vdW single point on a slab, with a search for lower electronic states, 2 runs (108 to 115 atoms): 47 to 259 s each on 16 vCPUs (AMD EPYC, Intel Xeon).", "RPBE single point on a slab, with a search for lower electronic states, 2 runs (108 to 115 atoms): 45 to 48 s each on 16 vCPUs (AMD EPYC).", "rev-vdW-DF2 force constants of an adsorbate by finite differences in the DFT code, 2 runs (115 atoms): 425 to 477 s each on 16 vCPUs (AMD EPYC)."]}